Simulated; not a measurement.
{"material": "amorphous Al₃₉Si₃₅K₂₆ oxide", "family": "silicate glasses and oxynitrides", "design": {"base": "Al", "second": "Si", "second_percent": 35, "third": "K", "third_percent": 26, "fourth": null, "fourth_percent": 0, "nitrogen": 0}, "nominal_atomic_percent": {"Al": 16.15, "K": 10.77, "O": 58.59, "Si": 14.49}, "method": "One cell of this glass, which learned potentials quenched from the melt and DFT then relaxed. One cell's values scatter about the glass's. Springs kept the hot anions from pairing. So fast a quench leaves more disorder than a real glass has, and the composition may really crystallise or unmix. VASP then calculated the cells in r²SCAN+rVV10 at one k-point, without spin. A cell counts as relaxed if no force is over 0.15 eV/Å. A learned potential proposes how the ions follow a strain or a field, and directions in which it slides are pinned. That can leave one cell's modulus a fifth too high. The moduli are Voigt's averages, an upper bound. Neighbours are counted within 1.32 times the cation's usual distance to its three nearest anions, and their means are over the cations. The mean bond length averages each kind of bond's median. The formation energy is from the elements' crystals and molecules, whose runs had their own cutoff and k-meshes, with no correction. The electrons' responses are plain r²SCAN's. The spectrum is of independent electrons on a finer mesh, with the empty bands raised by HSE06's shift. Tauc's line is fitted where α is 30,000 to 200,000 per cm, and no gap is given where it ends well below the cells' lowest transitions. The index is at 633 nm, from ε∞ in a finite field, with that spectrum's dispersion.", "check_against_measurements": {"summary": "Against measurements on dense films and bulk glasses of oxides and oxynitrides, this method's mean error, and its root-mean-square error in a change, were: density 1% low and 5% (45 cases); Young's modulus 18% low and 21% (29 cases); index 1% high and 3% (34 cases); dielectric constant κ 3% low and 37% (76 cases); Tauc gap 13% low and 23% (31 cases, and 1 with no value). Over amorphous materials of all sorts, they were 1% high and 2% for 50 bond lengths, and 1% high and 13% for 53 coordination numbers. No formation energy or thermal conductivity was compared.", "properties": {"density": {"bar": "met", "least_change_taken_as_resolved": "12%"}, "Young's modulus": {"bar": "missed, with an error in a change of 21% (23% among films), against a bar of 11% and 64% for predicting no change", "least_change_taken_as_resolved": "26%"}, "refractive index": {"bar": "missed, with an error in a change of 4.1% among films, against a bar of 3.5% and 19% for predicting no change", "least_change_taken_as_resolved": "7%"}, "dielectric constant κ": {"bar": "missed, with an error in a change of 37% (45% among films), against a bar of 15% and 90% for predicting no change", "least_change_taken_as_resolved": "45%"}, "Tauc gap": {"bar": "missed, with an error in a change of 23%, against a bar of 9% and 39% for predicting no change", "least_change_taken_as_resolved": "26%"}, "mean bond length": {"bar": "missed, with an error in a change of 2.7% among films, against a bar of 2% and 22% for predicting no change", "least_change_taken_as_resolved": "4%"}, "mean coordination number": {"bar": "missed, with an error in a change of 13% (15% among films), against a bar of 10% and 69% for predicting no change", "least_change_taken_as_resolved": "17%"}}}, "atoms_in_the_cell": {"Al": 15, "K": 11, "O": 56, "Si": 14}, "density_g_per_cm3": 2.508, "youngs_modulus_gpa": 62.69, "mean_coordination": 5.05, "mean_bond_length_angstrom": 2.205, "formation_energy_ev_per_atom": -2.961, "static_dielectric_constant": 5.972, "refractive_index": 1.53, "tauc_gap_ev": 5.943, "bulk_modulus_gpa": 37.863, "shear_modulus_gpa": 25.608, "electronic_dielectric_constant": 2.31, "hse06_gap_between_levels_at_gamma_ev": 5.42, "failures": [], "structure_from_the_learned_potential": {"cubic_cell_side_angstrom": 11.277, "positions_angstrom": {"Al": [[9.649, 9.822, 1.259], [0.098, 3.164, 1.752], [2.781, 4.534, 8.53], [7.857, 10.507, 10.338], [4.681, 8.736, 6.76], [0.456, 0.039, 1.125], [9.974, 1.909, 5.938], [5.263, 2.324, 2.471], [3.114, 4.299, 1.678], [8.343, 4.23, 10.917], [10.549, 0.796, 3.302], [5.572, 11.041, 8.558], [7.448, 2.008, 4.264], [5.208, 7.481, 0.871], [3.007, 7.011, 6.465]], "K": [[8.562, 10.075, 6.297], [2.564, 3.541, 5.177], [11.143, 6.369, 7.582], [5.855, 5.832, 3.722], [6.913, 5.704, 6.872], [1.525, 10.331, 5.535], [5.259, 10.141, 2.815], [4.93, 2.271, 10.441], [2.567, 9.3, 9.74], [0.003, 6.687, 0.102], [7.976, 2.184, 8.438]], "O": [[4.901, 8.511, 10.749], [4.481, 3.368, 1.335], [8.591, 1.346, 2.912], [9.475, 5.336, 5.12], [1.158, 1.028, 3.587], [3.083, 8.511, 7.415], [4.017, 1.238, 6.125], [4.863, 10.068, 5.652], [3.364, 2.921, 8.091], [9.69, 4.096, 9.688], [3.916, 7.77, 2.011], [11.038, 8.382, 9.294], [10.297, 1.38, 7.57], [9.276, 8.18, 1.193], [8.428, 5.738, 0.569], [10.977, 10.158, 0.003], [8.333, 2.437, 5.685], [8.401, 11.058, 0.738], [2.142, 0.393, 1.228], [8.292, 2.605, 0.44], [1.768, 7.564, 5.319], [1.893, 3.004, 2.092], [6.11, 6.743, 9.164], [1.119, 4.584, 9.226], [6.319, 1.198, 1.57], [1.385, 7.333, 2.729], [6.822, 4.326, 9.943], [0.372, 2.139, 9.662], [10.572, 7.618, 4.366], [6.556, 0.239, 9.867], [10.865, 1.507, 1.549], [9.271, 10.558, 9.334], [6.737, 7.731, 1.664], [8.147, 7.592, 5.539], [8.511, 6.527, 3.07], [3.308, 5.384, 3.132], [10.207, 0.503, 4.96], [0.089, 4.027, 0.296], [6.312, 3.152, 3.595], [6.307, 0.424, 7.138], [10.444, 3.718, 3.095], [2.554, 5.495, 7.114], [4.741, 7.158, 5.997], [7.424, 8.837, 10.191], [4.211, 4.917, 9.465], [11.055, 3.264, 5.631], [5.389, 5.869, 0.313], [1.66, 1.174, 7.361], [0.533, 10.894, 8.951], [6.302, 0.664, 4.553], [0.683, 5.377, 4.397], [5.636, 9.232, 8.278], [10.729, 10.484, 2.445], [3.831, 1.392, 3.072], [3.918, 0.344, 8.621], [2.444, 5.751, 0.876]], "Si": [[10.708, 9.876, 9.609], [0.788, 6.991, 4.212], [3.263, 1.424, 7.585], [8.194, 7.013, 1.544], [6.04, 8.299, 9.623], [0.366, 1.133, 8.381], [2.779, 6.639, 2.211], [2.322, 1.399, 2.531], [7.918, 1.349, 1.389], [10.673, 4.373, 4.546], [11.262, 3.716, 9.995], [9.107, 6.856, 4.546], [5.377, 0.321, 5.806], [5.6, 5.414, 10.074]]}}, "structure_relaxed_by_dft": {"cubic_cell_side_angstrom": 11.203, "positions_angstrom": {"Al": [[9.62, 9.742, 1.283], [0.073, 3.146, 1.763], [2.749, 4.501, 8.46], [7.805, 10.406, 10.291], [4.709, 8.639, 6.661], [0.491, 0.025, 1.13], [9.925, 1.92, 5.942], [5.255, 2.359, 2.458], [3.084, 4.313, 1.655], [8.283, 4.185, 10.845], [10.486, 0.803, 3.301], [5.533, 10.933, 8.494], [7.435, 2.035, 4.244], [5.172, 7.474, 0.847], [2.978, 6.97, 6.394]], "K": [[8.55, 9.995, 6.346], [2.554, 3.539, 5.131], [11.006, 6.246, 7.525], [5.795, 5.846, 3.709], [6.893, 5.494, 6.792], [1.496, 10.264, 5.504], [5.24, 10.105, 2.764], [4.809, 2.191, 10.389], [2.542, 9.156, 9.671], [11.188, 6.662, 0.06], [7.898, 2.151, 8.416]], "O": [[4.895, 8.472, 10.626], [4.459, 3.39, 1.322], [8.561, 1.331, 2.905], [9.396, 5.32, 5.139], [1.16, 1.055, 3.592], [3.108, 8.468, 7.334], [3.982, 1.204, 6.047], [4.892, 9.977, 5.563], [3.357, 2.909, 7.994], [9.613, 4.059, 9.598], [3.859, 7.791, 1.957], [10.944, 8.297, 9.194], [10.207, 1.378, 7.57], [9.236, 8.108, 1.21], [8.359, 5.693, 0.558], [10.931, 10.063, 0.012], [8.298, 2.48, 5.674], [8.357, 10.961, 0.755], [2.172, 0.405, 1.24], [8.28, 2.568, 0.427], [1.747, 7.537, 5.254], [1.872, 3.018, 2.08], [6.071, 6.65, 9.062], [1.108, 4.537, 9.175], [6.281, 1.204, 1.56], [1.324, 7.341, 2.668], [6.755, 4.249, 9.892], [0.389, 2.1, 9.655], [10.457, 7.61, 4.355], [6.489, 0.189, 9.83], [10.811, 1.487, 1.528], [9.215, 10.5, 9.287], [6.689, 7.717, 1.666], [8.019, 7.553, 5.522], [8.434, 6.449, 3.064], [3.261, 5.408, 3.101], [10.147, 0.514, 4.963], [0.038, 4.03, 0.32], [6.32, 3.188, 3.562], [6.269, 0.434, 7.094], [10.337, 3.615, 3.139], [2.496, 5.47, 7.057], [4.711, 7.055, 5.918], [7.431, 8.72, 10.105], [4.145, 4.874, 9.432], [11.01, 3.286, 5.674], [5.359, 5.858, 0.316], [1.63, 1.18, 7.302], [0.553, 10.796, 8.887], [6.291, 0.696, 4.504], [0.639, 5.366, 4.306], [5.671, 9.139, 8.163], [10.697, 10.41, 2.46], [3.832, 1.449, 3.089], [3.884, 0.321, 8.547], [2.413, 5.751, 0.833]], "Si": [[10.643, 9.793, 9.548], [0.744, 6.985, 4.157], [3.238, 1.403, 7.507], [8.131, 6.96, 1.542], [6.043, 8.209, 9.511], [0.364, 1.117, 8.352], [2.73, 6.654, 2.164], [2.328, 1.426, 2.537], [7.885, 1.326, 1.383], [10.583, 4.348, 4.554], [11.175, 3.681, 9.947], [9.003, 6.826, 4.54], [5.364, 0.316, 5.744], [5.551, 5.355, 10.013]]}}, "run_times": ["melt and quench on the learned potential PET-MAD-S 1.6 (with VASP's single points, to correct its pressure), 6 runs (96 to 104 atoms): 4,627 to 6,455 s each on 4 vCPUs (AMD EPYC, Intel Xeon).", "r²SCAN+rVV10 relaxation in VASP, 6 runs (96 to 104 atoms): 441 to 1,113 s each on 16 vCPUs (AMD EPYC, Intel Xeon).", "r²SCAN response to a field in VASP, 4 runs (96 to 104 atoms): 1,711 to 2,375 s each on 16 vCPUs (AMD EPYC).", "r²SCAN+rVV10 force constants in VASP, 4 runs (96 to 104 atoms): 775 to 1,136 s each on 16 vCPUs (AMD EPYC).", "r²SCAN+rVV10 elastic constants in VASP, 6 runs (96 to 104 atoms): 822 to 3,517 s each on 16 vCPUs (AMD EPYC, Intel Xeon).", "HSE06 levels in VASP, 4 runs (96 to 104 atoms): 145 to 254 s each on 16 vCPUs (AMD EPYC, Intel Xeon).", "r²SCAN optical spectrum in VASP, 4 runs (96 to 104 atoms): 697 to 856 s each on 16 vCPUs (AMD EPYC)."]}